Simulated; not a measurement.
{"formula": "CaMgPd4Sn2", "space_group": "R-3m", "property": "orbital make-up of the electronic states", "method": {"name": "r²SCAN, with Löwdin's projections of the states", "program": "our DFT code", "known_error": "In our tests on 61 crystals, our DFT code and VASP agreed within 0.05 eV on a centre and 1 point on a share nine times in ten, but another choice of orbitals often changes a share by 10 to 60% of itself, and typically moves a centre by 0.1 eV, or by 0.3 for an early metal's d and 0.7 for a metal's p."}, "notes": ["Our DFT code projects the states on free atoms' orbitals, made orthogonal by Löwdin's method, and our own script averages over energy, so counts and shares are approximate.", "A shell's centre is the mean energy of the middle 80% of its filled states, over all its element's atoms, and its marks are the means around their 10% and 90% points. Its count includes its share of the bonds, so a formally empty shell has one too.", "Energies are from the Fermi level, and states are counted down to −12 eV, or −17 for Sn 5s and Sn 5p. A shell may have gaps between its marks, so its centre is a mean and needn't be a level. Weight in a distant band can pull a mark far out, and the centre too.", "Densities of states are of both spins, and are converged to about 5%, except beside narrow peaks and in dips. Those at the Fermi level are averaged over about 0.1 eV, so beside a steep edge they take in its tail.", "The rest of the states lies in shells that aren't named, such as most elements' outer s, or in no orbital, as between the atoms. Most metals' empty p shells aren't projected on, so their neighbours' counts and shares take in part of that weight.", "The empty d shell of Ca is projected on for the shares, and not for the counts.", "The d shell of Ca is wide enough to take in part of the neighbours' states, so its weight at the Fermi level can be too high.", "These states are calculated without spin–orbit coupling, which would split Sn 5p."], "structure": {"cell": {"a": 4.584, "c": 24.187}, "sites": [["Ca", "3a", 0, 0, 0], ["Mg", "3b", 0, 0, 0.5], ["Pd", "6c", 0, 0, 0.1296], ["Pd", "6c", 0, 0, 0.393], ["Sn", "6c", 0, 0, 0.2459]], "relaxed_in": "r²SCAN", "starting_structure": "a calculated one from the Alexandria database"}, "values": {"filled_shells": {"Pd 4d": {"electrons_per_atom": 9.5, "centre_eV": -3.22, "lower_mark_eV": -4.6, "upper_mark_eV": -2.0}, "Sn 5s": {"electrons_per_atom": 1.5, "centre_eV": -7.94, "lower_mark_eV": -9.2, "upper_mark_eV": -2.2}, "Sn 5p": {"electrons_per_atom": 3.1, "centre_eV": -3.29, "lower_mark_eV": -5.5, "upper_mark_eV": -0.5}}, "states_at_the_fermi_level_per_eV_per_atom": 0.36, "mean_states_per_eV_per_atom_in_ranges_from_the_fermi_level": {"−1.5 to 0 eV": 0.43, "−0.3 to 0 eV": 0.37, "0 to 0.3 eV": 0.37, "0 to 1.5 eV": 0.33}, "shares_at_the_fermi_level_percent": {"Sn 5p": 37, "Pd 4d": 31, "Ca 3d": 10, "Sn 5s": 5, "the rest": 17}, "states_at_the_fermi_level_per_eV_per_atom_of_its_element": {"Ca 3d": 0.28, "Pd 4d": 0.22, "Sn 5s": 0.07, "Sn 5p": 0.53}}, "ground_state": {"method": "r²SCAN", "program": "our DFT code", "energy_above_hull_meV_per_atom": 28, "magnetic_order": "none"}, "notes_on_the_results": {"notes": ["Within 1.5 eV of the Fermi level the density of states, per eV and atom and averaged over about 0.1 eV, is highest (0.59) at −0.90 eV. It stays above half of that from −1.48 to +0.88 eV. Within 1.5 eV of the Fermi level it is lowest (0.26) at +1.05 eV."]}, "run_times": {"this_property": ["Our DFT code, r²SCAN single point with density of states, 2 runs (8 atoms, 9×9×9 k-mesh, 17×17×17 k-mesh for the density of states): 24 to 28 s each on 16 vCPUs (AMD EPYC).", "Of these, the runs added for the analysis of the shells (methods run: r²SCAN) used 6.4 vCPU-minutes.", "Of these, the runs added for the analysis of the Fermi level (methods run: r²SCAN) used 7.5 vCPU-minutes.", "A calculation may also rest on runs that weren't added for it."]}}